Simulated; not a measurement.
{"formula": "C10H12O4", "space_group": "P2_1/c", "property": "refractive index and optical absorption", "method": {"name": "r²SCAN+rVV10 by independent particles, moved to HSE06's gap, without excitons, local fields, phonons or spin–orbit coupling", "program": "dft", "known_error": "In our tests on three crystals of molecules or rare-gas atoms the refractive index was 6 to 9% too high, partly because their relaxed cells are denser than the measured ones."}, "notes": ["Local fields, which are strong in a molecule or a molecular ion, would lower the index most along its bonds, and can halve the birefringence, though they hardly changed a carbonate's.", "The onsets rest on HSE06's gap, which is too narrow in such crystals, and leave out excitons, which lower a real edge and so take back much of that error, or reverse it. In our two tests, that gap lay 0.3 and 0.4 eV above the measured edge of absorption.", "Coordinates of k are in the reciprocal axes of the conventional cell.", "The remaining notes are on the crystal's structure and ground state.", "In a crystal of molecules, the gap in r²SCAN+rVV10 was typically 35 to 45% narrower than by G₀W₀ in our tests."], "values": {"refractive_index_at_long_wavelengths": 1.61, "electronic_permittivity": 2.6, "refractive_index_at_589_nm": 1.63, "refractive_index_at_589_nm_by_polarisation": {"at 12° from c": 1.55, "along b": 1.61, "at 22° from a": 1.72}, "birefringence_at_long_wavelengths": 0.163, "birefringence_at_589_nm": 0.172, "abbe_number": 67, "onset_of_direct_absorption_at_1_per_μm_eV": 7.06, "onset_above_band_gap_eV": 0.07, "onset_of_direct_absorption_at_10_per_μm_eV": 7.47, "direct_absorption_at_589_nm_per_μm": 0, "efficiency_of_an_ideal_solar_cell_0.5_μm_thick_by_direct_absorption_percent": 0.0}, "structure": {"cell": {"a": 8.369, "b": 5.354, "c": 11.687, "beta": 124.03}, "sites": [["C", "4e", 0.0148, 0.0471, 0.3822], ["C", "4e", 0.0872, 0.1847, 0.6125], ["C", "4e", 0.1652, 0.1436, 0.5247], ["C", "4e", 0.3058, 0.1591, 0.0345], ["C", "4e", 0.454, 0.1368, 0.6035], ["H", "4e", 0.0147, 0.6592, 0.4324], ["H", "4e", 0.0912, 0.6959, 0.1736], ["H", "4e", 0.0823, 0.0066, 0.3269], ["H", "4e", 0.2042, 0.243, 0.7159], ["H", "4e", 0.2808, 0.0936, 0.9373], ["H", "4e", 0.3339, -0.0002, 0.1016], ["O", "4e", 0.3333, 0.5381, 0.0984], ["O", "4e", 0.3773, 0.6105, 0.8483]], "relaxed_in": "r²SCAN+rVV10", "starting_structure": "a measured one from the Crystallography Open Database"}, "ground_state": {"method": "r²SCAN+rVV10", "program": "dft", "energy_above_hull_meV_per_atom": 193, "magnetic_order": "none"}, "notes_on_the_results": {"notes": ["Every transition is moved up by 1.30 eV, which makes the least direct gap 7.05 eV, as in HSE06. The band gap in HSE06 is 6.99 eV, and without phonons nothing is absorbed between the two.", "The transition across r²SCAN+rVV10's least direct gap, at the zone-boundary point k = (0.5, 0, 0), is forbidden or nearly so: its Kane energy 2|p|²/m is under 0.01 eV. The first transition at that point whose mean Kane energy is 1 eV or more lies 0.65 eV higher.", "Some polarisation reaches 1 per μm at 7.05 eV, and at 7.44 eV all of them do, a spread of 0.39 eV. The first polarisation lies at 17° from a and the last at 18° from c, 55° apart. In between, the strongest absorption falls back to 0.38 per μm, at 7.36 eV.", "Up to 14 eV, the mean ε₂, smoothed by 0.1 eV, has 5 peaks, of which the lowest in energy and the most prominent are 1.5 at 7.6 eV, 1.5 at 8.9 eV, 3.1 at 10.7 eV and 2.6 at 11.7 eV.", "The remaining notes are on the crystal's structure and ground state.", "Its volume ends 7% smaller than in the measured structure from which it began. The calculation leaves out thermal and zero-point expansion."]}, "run_times": {"this_property": ["HSE06 single point with band energies (52 atoms, 18 k-points, bands at 6 k-points): 36 s on 16 vCPUs (Intel Xeon).", "r²SCAN+rVV10 single point with independent-particle optics (52 atoms, 48 k-points, 196 bands, k·p interpolation between the k-points): 47 s on 16 vCPUs (Intel Xeon).", "r²SCAN+rVV10 single point with independent-particle optics (52 atoms, 48 k-points, 1 k-point for the optics, 85 empty bands): 10 s on 16 vCPUs (AMD EPYC).", "Together these used 25 vCPU-minutes."]}}